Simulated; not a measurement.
{"material": "YC₂ on Ge(110)", "family": "metallic compounds on silicon and germanium", "design": {"semiconductor": "Ge", "face": "(110)", "contact": "YC2"}, "name": "YC₂ on Ge(110)", "semiconductor": "Ge", "semiconductor_face": "(110)", "contact": "YC2", "contact_structure": "relaxed from COD 1532420", "contact_space_group": "I4/mmm", "spin": "none, so any magnetic order is left out", "terminating_element": null, "segregated_element": null, "method": "Periodic cells of alternating semiconductor and contact, each with two interfaces and its own orientation of the contact, which takes the strain. The learned potential PET-MAD chose each cell's endings and arrangement. Our DFT code then relaxed all but the semiconductor's middle in r²SCAN (PAW, 480 eV). A barrier joins r²SCAN's Fermi level to the bulk's HSE06 band edges through the electrostatic potential in that middle, with spin–orbit coupling in the valence edge. It and the interface energy are means of the cell's two interfaces. The interface energy is against the bulk semiconductor and the strained contact, whose strain energy is the learned potential's, at the chemical potentials given, which are in the middle of any range that is left free, and against the pure element for any added atoms. That with no reservoir has each cell at the potentials that favour it least, of those that the two crystals allow. A relaxation has settled once its forces are under 0.12 eV/Å and the next step promises under 0.03 eV, or once they are under 0.35 eV/Å and two steps have gained under 0.03 eV.", "check_against_measurements": {"summary": "This method failed its comparison with measurements on such contacts. Against published barriers of 12 compound contacts on Si and Ge, half of them sputtered nitrides and most with one reading, it was 0.30 eV off (root mean square). The difference between two contacts was 0.36 eV off, which is worse than the 0.26 eV of predicting none, and had the right sign in only 7 of 18 pairs that differ by 0.2 eV or more. Three of the nitrides, including the worst miss, had an amorphous layer at the interface, which the calculation lacks, but it fails without them too. SiGe and interface energies are unchecked. So these values are this method's, and aren't known to be a real contact's.", "properties": {}}, "known_limit": "In the comparison with measurements, six of the seven contacts on Ge whose electron barriers were calculated under 0.35 eV measure 0.49 to 0.60 eV. So a low calculated electron barrier on Ge, or a high one for holes, is probably not a real contact's.", "notes": ["every interface is clean and at 0 K; the search lets the outer 3 to 4 Å of each crystal mix, which for a reactive metal can take up most or all of the contact, as that may be only 11 Å thick", "the search is short and can miss the lowest arrangement, and the barriers have no image lowering or band bending", "the k-mesh is shifted to leave out the zone's centre, so states at a band's very edge aren't sampled; a negative barrier means that the Fermi level lies in the band, and its size is rough", "VASP supplied the band edges' small steps from the k-mesh to the true extrema, and the spin–orbit shift"], "caution": "Some of these results are doubtful; see the notes after them.", "electron_barrier_eV": 0.48, "hole_barrier_eV": 0.17, "hse06_band_gap_eV": 0.65, "interface_energy_J_per_m2": -0.24, "interface_energy_with_no_reservoir_J_per_m2": 0.27, "values_are": "means over the cells", "cells_without_a_result": 0, "barrier_standard_error_eV": 0.12, "barrier_standard_error_is": "from these cells' scatter", "chemical_potentials_against_the_elements_eV": {"Ge": 0.0, "Y": -0.67, "C": -0.34}, "cells": [{"contact_face": "(101)", "contact_strains_percent": [4.3, -5.6], "area_angstrom2": 91.1, "formula": "C56Ge104Y38", "electron_barrier_eV": 0.5, "hole_barrier_eV": 0.16, "interface_energy_J_per_m2": -0.41, "rough_electron_barriers_at_the_semiconductors_upper_and_lower_faces_from_the_field_in_its_middle_eV": [0.68, 0.31], "k_mesh": [4, 4, 1], "largest_force_eV_per_angstrom": 0.059, "relaxation_settled": true, "thickest_mixed_layer_angstrom": 2.9, "contact_atoms": 94, "contact_atoms_over_3.6_angstrom_from_the_semiconductors": 68, "structure_from_the_learned_potential": {"lattice_angstrom": [[8.027, 5.676, 0.0], [-8.027, 5.676, 0.0], [-2.307, 2.971, 41.408]], "species": ["Y", "Y", "Y", "Y", "Y", "Y", "Y", "C", "C", "C", "C", "C", "C", "C", "C", "C", "C", "C", "C", "C", "C", "Y", "Y", "Y", "Y", "Y", "Y", "Y", "Ge", "Ge", "Ge", "Ge", "Ge", "Ge", "Ge", "Ge", "Y", "Ge", "Ge", "Ge", "Ge", "Ge", "Ge", "Ge", "Ge", "Ge", "Ge", "Ge", "Ge", "Ge", "Ge", "Ge", "Ge", "Ge", "Ge", "Ge", "Ge", "Ge", "Ge", "Ge", "Ge", "Ge", "Ge", "Ge", "Ge", "Ge", "Ge", "Ge", "Ge", "Ge", "Ge", "Ge", "Ge", "Ge", "Ge", "Ge", "Ge", "Ge", "Ge", "Ge", "Ge", "Ge", "Ge", "Ge", "Ge", "Ge", "Ge", "Ge", "Ge", "Ge", "Ge", "Ge", "Ge", "Ge", "Ge", "Ge", "Ge", "Ge", "Ge", "Ge", "Ge", "Ge", "Ge", "Ge", "Ge", "Ge", "Ge", "Ge", "Ge", "Ge", "Ge", "Ge", "Ge", "Ge", "Ge", "Ge", "Ge", "Y", "Ge", "Ge", "Ge", "Ge", "Ge", "Ge", "Y", "Ge", "Ge", "Ge", "Ge", "Ge", "Ge", "Ge", "Ge", "Ge", "Ge", "Y", "Y", "Y", "Y", "Y", "Y", "Y", "C", "C", "C", "C", "C", "C", "C", "C", "C", "C", "C", "C", "C", "C", "Y", "Y", "Y", "Y", "Y", "Y", "Y", "C", "C", "C", "C", "C", "C", "C", "C", "C", "C", "C", "C", "C", "C", "Y", "Y", "Y", "Y", "Y", "Y", "Y", "C", "C", "C", "C", "C", "C", "C", "C", "C", "C", "C", "C", "C", "C"], "cartesian_positions_angstrom": [[0.767, 1.641, -17.457], [-3.816, 6.438, -17.432], [-1.523, 9.751, -17.42], [-0.355, 5.704, -17.428], [3.082, 4.876, -17.417], [1.917, 8.968, -17.401], [-2.664, 2.453, -17.388], [2.756, 2.735, -16.288], [-1.807, 7.629, -16.258], [-0.642, 3.595, -16.243], [0.467, 10.925, -16.206], [1.628, 6.886, -16.193], [5.051, 6.045, -16.166], [-4.111, 4.345, -16.137], [-5.429, 7.294, -15.61], [1.506, 5.753, -15.56], [-1.964, 6.529, -15.559], [-0.783, 2.493, -15.546], [4.911, 4.914, -15.53], [0.321, 9.827, -15.522], [-4.263, 3.26, -15.432], [-3.449, 8.46, -14.551], [1.257, 3.662, -14.501], [6.895, 6.145, -14.414], [-0.0, 7.765, -14.396], [-2.136, 4.475, -14.392], [-5.688, 5.303, -14.331], [3.426, 6.838, -14.277], [0.141, 5.511, -12.607], [-2.421, 2.181, -12.395], [2.411, 2.032, -12.389], [3.773, 4.303, -12.25], [0.07, 10.143, -12.178], [1.984, 8.506, -12.169], [-1.937, 8.589, -12.153], [-3.941, 4.222, -12.128], [0.008, 3.106, -11.142], [-0.014, 5.926, -10.122], [5.896, 6.907, -10.088], [3.842, 5.556, -10.095], [-2.046, 7.26, -10.071], [-5.891, 6.92, -10.036], [2.028, 7.246, -10.043], [-3.861, 5.562, -10.041], [0.014, 11.267, -10.021], [-0.006, 4.277, -8.123], [-2.017, 2.774, -8.091], [2.016, 2.801, -8.075], [3.981, 4.256, -8.017], [-2.032, 8.541, -8.003], [2.039, 8.552, -7.993], [-3.965, 4.249, -7.993], [-0.0, 9.919, -7.993], [2.007, 7.095, -6.02], [-2.007, 7.095, -6.02], [6.02, 7.095, -6.02], [-6.02, 7.095, -6.02], [-4.013, 5.676, -6.02], [0.0, 0.0, -6.02], [0.0, 5.676, -6.02], [4.013, 5.676, -6.02], [-4.013, 4.257, -4.013], [0.0, 9.932, -4.013], [0.0, 4.257, -4.013], [4.013, 4.257, -4.013], [-2.007, 8.514, -4.013], [2.007, 2.838, -4.013], [2.007, 8.514, -4.013], [-2.007, 2.838, -4.013], [-2.007, 7.095, -2.007], [-6.02, 7.095, -2.007], [2.007, 7.095, -2.007], [6.02, 7.095, -2.007], [-8.027, 5.676, -2.007], [4.013, 5.676, -2.007], [-4.013, 5.676, -2.007], [0.0, 5.676, -2.007], [0.0, 9.932, 0.0], [4.013, 4.257, 0.0], [-4.013, 4.257, 0.0], [0.0, 4.257, 0.0], [2.007, 2.838, 0.0], [-2.007, 2.838, 0.0], [-2.007, 8.514, 0.0], [2.007, 8.514, 0.0], [-6.02, 7.095, 2.007], [6.02, 7.095, 2.007], [-2.007, 7.095, 2.007], [2.007, 7.095, 2.007], [4.013, 5.676, 2.007], [0.0, 5.676, 2.007], [-8.027, 5.676, 2.007], [-4.013, 5.676, 2.007], [4.013, 4.257, 4.013], [0.0, 4.257, 4.013], [0.0, 9.932, 4.013], [-4.013, 4.257, 4.013], [-2.007, 2.838, 4.013], [2.007, 8.514, 4.013], [2.007, 2.838, 4.013], [-2.007, 8.514, 4.013], [6.02, 7.095, 6.02], [2.007, 7.095, 6.02], [-6.02, 7.095, 6.02], [-2.007, 7.095, 6.02], [0.0, 5.676, 6.02], [-4.013, 5.676, 6.02], [4.013, 5.676, 6.02], [0.0, 0.0, 6.02], [-1.988, 2.779, 8.108], [2.027, 2.912, 7.987], [-2.074, 8.541, 7.994], [-0.007, 9.857, 7.979], [-0.042, 4.23, 8.012], [3.996, 4.381, 8.146], [2.036, 8.488, 8.074], [-3.954, 4.283, 8.07], [5.076, 6.453, 9.868], [7.851, 5.803, 9.79], [1.91, 1.44, 9.954], [-1.876, 7.192, 10.064], [-3.934, 5.852, 10.105], [0.034, 5.559, 10.078], [2.126, 6.85, 10.128], [1.958, 9.701, 11.02], [-2.284, 3.187, 11.608], [3.445, 5.722, 12.174], [-0.683, 10.552, 12.151], [1.471, 2.272, 12.215], [-0.087, 4.268, 12.22], [-1.969, 8.311, 12.304], [-3.82, 4.984, 12.542], [3.619, 3.345, 12.639], [5.651, 6.62, 12.763], [1.586, 7.34, 12.681], [-1.591, 5.908, 14.421], [4.006, 8.288, 14.516], [-0.448, 1.853, 14.606], [1.803, 5.048, 14.61], [-5.045, 6.718, 14.592], [0.589, 9.169, 14.613], [5.267, 4.349, 14.748], [-1.925, 3.837, 15.588], [-5.398, 4.638, 15.665], [0.32, 7.087, 15.7], [-3.032, 7.877, 15.717], [3.763, 6.28, 15.755], [1.526, 3.0, 15.739], [7.302, 5.498, 15.759], [-2.082, 2.772, 16.329], [-3.186, 6.736, 16.33], [0.19, 5.962, 16.35], [2.482, 9.215, 16.363], [1.397, 1.89, 16.419], [3.638, 5.172, 16.442], [-0.901, 10.061, 16.445], [-3.523, 4.659, 17.545], [2.19, 7.131, 17.59], [-1.228, 7.944, 17.583], [-0.074, 3.872, 17.583], [3.373, 3.049, 17.609], [5.664, 6.359, 17.602], [-6.943, 5.486, 17.614], [4.193, 8.263, 18.895], [-1.531, 5.835, 18.871], [-0.379, 1.791, 18.896], [1.906, 5.018, 18.897], [0.766, 9.073, 18.927], [-4.933, 6.62, 18.902], [5.363, 4.242, 18.911], [4.061, 7.157, 19.54], [-1.662, 4.718, 19.497], [-0.499, 0.68, 19.536], [1.798, 3.893, 19.514], [0.626, 7.951, 19.54], [-5.082, 5.508, 19.532], [-2.786, 8.789, 19.518], [-3.087, 6.676, 20.775], [-0.799, 9.943, 20.8], [0.34, 5.848, 20.779], [2.625, 9.098, 20.806], [1.496, 1.799, 20.786], [3.782, 5.052, 20.794], [-1.956, 2.636, 20.783], [-3.407, 4.581, 22.043], [-1.093, 7.836, 22.044], [0.043, 3.752, 22.026], [2.324, 6.986, 22.072], [-6.835, 5.391, 22.076], [3.5, 2.937, 22.04], [5.774, 6.222, 22.058], [-3.548, 3.469, 22.678], [-1.227, 6.709, 22.648], [-0.082, 2.646, 22.674], [2.202, 5.855, 22.677], [1.061, 9.952, 22.706], [-4.667, 7.503, 22.678], [5.656, 5.098, 22.675]]}, "structure_relaxed_in_r2scan": {"lattice_angstrom": [[8.027, 5.676, 0.0], [-8.027, 5.676, 0.0], [-2.335, 2.994, 41.36]], "species": ["Y", "Y", "Y", "Y", "Y", "Y", "Y", "C", "C", "C", "C", "C", "C", "C", "C", "C", "C", "C", "C", "C", "C", "Y", "Y", "Y", "Y", "Y", "Y", "Y", "Ge", "Ge", "Ge", "Ge", "Ge", "Ge", "Ge", "Ge", "Y", "Ge", "Ge", "Ge", "Ge", "Ge", "Ge", "Ge", "Ge", "Ge", "Ge", "Ge", "Ge", "Ge", "Ge", "Ge", "Ge", "Ge", "Ge", "Ge", "Ge", "Ge", "Ge", "Ge", "Ge", "Ge", "Ge", "Ge", "Ge", "Ge", "Ge", "Ge", "Ge", "Ge", "Ge", "Ge", "Ge", "Ge", "Ge", "Ge", "Ge", "Ge", "Ge", "Ge", "Ge", "Ge", "Ge", "Ge", "Ge", "Ge", "Ge", "Ge", "Ge", "Ge", "Ge", "Ge", "Ge", "Ge", "Ge", "Ge", "Ge", "Ge", "Ge", "Ge", "Ge", "Ge", "Ge", "Ge", "Ge", "Ge", "Ge", "Ge", "Ge", "Ge", "Ge", "Ge", "Ge", "Ge", "Ge", "Ge", "Ge", "Y", "Ge", "Ge", "Ge", "Ge", "Ge", "Ge", "Y", "Ge", "Ge", "Ge", "Ge", "Ge", "Ge", "Ge", "Ge", "Ge", "Ge", "Y", "Y", "Y", "Y", "Y", "Y", "Y", "C", "C", "C", "C", "C", "C", "C", "C", "C", "C", "C", "C", "C", "C", "Y", "Y", "Y", "Y", "Y", "Y", "Y", "C", "C", "C", "C", "C", "C", "C", "C", "C", "C", "C", "C", "C", "C", "Y", "Y", "Y", "Y", "Y", "Y", "Y", "C", "C", "C", "C", "C", "C", "C", "C", "C", "C", "C", "C", "C", "C"], "cartesian_positions_angstrom": [[0.783, 1.621, -17.427], [-3.792, 6.437, -17.413], [-1.512, 9.722, -17.418], [-0.348, 5.702, -17.411], [3.097, 4.868, -17.408], [1.93, 8.946, -17.402], [-2.654, 2.437, -17.391], [2.762, 2.74, -16.262], [-1.793, 7.633, -16.226], [-0.643, 3.605, -16.231], [0.467, 10.906, -16.183], [1.623, 6.885, -16.186], [5.042, 6.054, -16.147], [-4.117, 4.359, -16.114], [-5.399, 7.291, -15.602], [1.513, 5.747, -15.562], [-1.952, 6.522, -15.544], [-0.776, 2.495, -15.55], [4.93, 4.903, -15.537], [0.339, 9.801, -15.514], [-4.244, 3.258, -15.435], [-3.434, 8.475, -14.514], [1.256, 3.689, -14.454], [6.89, 6.167, -14.401], [-0.007, 7.734, -14.343], [-2.151, 4.485, -14.378], [-5.703, 5.333, -14.283], [3.414, 6.847, -14.274], [0.183, 5.458, -12.53], [-2.458, 2.192, -12.357], [2.398, 2.034, -12.364], [3.701, 4.326, -12.246], [0.061, 10.174, -12.154], [1.986, 8.541, -12.155], [-1.951, 8.641, -12.129], [-3.952, 4.247, -12.112], [0.014, 3.041, -11.054], [-0.016, 5.948, -10.119], [5.886, 6.904, -10.059], [3.838, 5.556, -10.085], [-2.056, 7.27, -10.07], [-5.878, 6.918, -10.013], [2.038, 7.251, -10.044], [-3.855, 5.568, -10.028], [0.019, 11.276, -9.997], [-0.004, 4.283, -8.126], [-2.013, 2.78, -8.081], [2.018, 2.806, -8.066], [3.976, 4.258, -8.012], [-2.038, 8.542, -7.998], [2.04, 8.554, -7.991], [-3.961, 4.249, -7.991], [-0.004, 9.913, -7.979], [2.007, 7.095, -6.02], [-2.007, 7.095, -6.02], [6.02, 7.095, -6.02], [-6.02, 7.095, -6.02], [-4.013, 5.676, -6.02], [0.0, 0.0, -6.02], [0.0, 5.676, -6.02], [4.013, 5.676, -6.02], [-4.013, 4.257, -4.013], [0.0, 9.932, -4.013], [0.0, 4.257, -4.013], [4.013, 4.257, -4.013], [-2.007, 8.514, -4.013], [2.007, 2.838, -4.013], [2.007, 8.514, -4.013], [-2.007, 2.838, -4.013], [-2.007, 7.095, -2.007], [-6.02, 7.095, -2.007], [2.007, 7.095, -2.007], [6.02, 7.095, -2.007], [-8.027, 5.676, -2.007], [4.013, 5.676, -2.007], [-4.013, 5.676, -2.007], [0.0, 5.676, -2.007], [0.0, 9.932, 0.0], [4.013, 4.257, 0.0], [-4.013, 4.257, 0.0], [0.0, 4.257, 0.0], [2.007, 2.838, 0.0], [-2.007, 2.838, 0.0], [-2.007, 8.514, 0.0], [2.007, 8.514, 0.0], [-6.02, 7.095, 2.007], [6.02, 7.095, 2.007], [-2.007, 7.095, 2.007], [2.007, 7.095, 2.007], [4.013, 5.676, 2.007], [0.0, 5.676, 2.007], [-8.027, 5.676, 2.007], [-4.013, 5.676, 2.007], [4.013, 4.257, 4.013], [0.0, 4.257, 4.013], [0.0, 9.932, 4.013], [-4.013, 4.257, 4.013], [-2.007, 2.838, 4.013], [2.007, 8.514, 4.013], [2.007, 2.838, 4.013], [-2.007, 8.514, 4.013], [6.02, 7.095, 6.02], [2.007, 7.095, 6.02], [-6.02, 7.095, 6.02], [-2.007, 7.095, 6.02], [0.0, 5.676, 6.02], [-4.013, 5.676, 6.02], [4.013, 5.676, 6.02], [0.0, 0.0, 6.02], [-1.987, 2.761, 8.114], [2.032, 2.908, 7.976], [-2.063, 8.545, 7.993], [0.0, 9.857, 7.979], [-0.045, 4.218, 8.001], [3.987, 4.378, 8.14], [2.047, 8.497, 8.072], [-3.934, 4.283, 8.073], [5.11, 6.419, 9.848], [7.875, 5.828, 9.762], [1.931, 1.446, 9.955], [-1.856, 7.199, 10.056], [-3.904, 5.861, 10.087], [0.022, 5.543, 10.069], [2.111, 6.838, 10.104], [1.985, 9.758, 10.968], [-2.277, 3.194, 11.587], [3.432, 5.721, 12.17], [-0.661, 10.564, 12.117], [1.489, 2.256, 12.219], [-0.091, 4.239, 12.217], [-1.919, 8.325, 12.296], [-3.79, 5.008, 12.517], [3.647, 3.355, 12.598], [5.628, 6.611, 12.729], [1.61, 7.387, 12.62], [-1.594, 5.888, 14.428], [4.019, 8.296, 14.525], [-0.446, 1.843, 14.592], [1.797, 5.052, 14.605], [-5.05, 6.703, 14.608], [0.587, 9.133, 14.614], [5.28, 4.313, 14.748], [-1.933, 3.837, 15.598], [-5.405, 4.645, 15.69], [0.325, 7.084, 15.722], [-3.051, 7.872, 15.736], [3.753, 6.286, 15.767], [1.5, 3.021, 15.752], [7.272, 5.508, 15.776], [-2.089, 2.762, 16.326], [-3.189, 6.725, 16.34], [0.201, 5.949, 16.355], [2.494, 9.196, 16.352], [1.397, 1.892, 16.404], [3.641, 5.167, 16.425], [-0.901, 10.052, 16.434], [-3.53, 4.656, 17.545], [2.178, 7.141, 17.611], [-1.231, 7.939, 17.586], [-0.088, 3.879, 17.596], [3.352, 3.058, 17.624], [5.652, 6.37, 17.611], [-6.955, 5.493, 17.604], [4.196, 8.278, 18.902], [-1.538, 5.844, 18.874], [-0.382, 1.793, 18.885], [1.906, 5.03, 18.882], [0.768, 9.089, 18.913], [-4.946, 6.632, 18.896], [5.357, 4.244, 18.894], [4.061, 7.161, 19.531], [-1.665, 4.723, 19.495], [-0.511, 0.679, 19.525], [1.779, 3.906, 19.51], [0.621, 7.967, 19.53], [-5.092, 5.514, 19.517], [-2.79, 8.789, 19.501], [-3.104, 6.678, 20.768], [-0.808, 9.939, 20.782], [0.337, 5.859, 20.758], [2.616, 9.107, 20.797], [1.479, 1.812, 20.768], [3.769, 5.048, 20.778], [-1.963, 2.637, 20.773], [-3.41, 4.59, 22.034], [-1.116, 7.837, 22.036], [0.033, 3.771, 22.02], [2.314, 6.996, 22.051], [-6.847, 5.404, 22.052], [3.485, 2.942, 22.023], [5.763, 6.23, 22.041], [-3.558, 3.474, 22.668], [-1.242, 6.708, 22.64], [-0.096, 2.661, 22.662], [2.191, 5.864, 22.66], [1.043, 9.959, 22.678], [-4.697, 7.509, 22.665], [5.636, 5.102, 22.651]]}}, {"contact_face": "(101)", "contact_strains_percent": [4.6, -5.9], "area_angstrom2": 91.1, "formula": "C56Ge112Y37", "electron_barrier_eV": 0.27, "hole_barrier_eV": 0.38, "interface_energy_J_per_m2": -0.11, "rough_electron_barriers_at_the_semiconductors_upper_and_lower_faces_from_the_field_in_its_middle_eV": [0.37, 0.18], "k_mesh": [4, 2, 1], "largest_force_eV_per_angstrom": 0.074, "relaxation_settled": true, "thickest_mixed_layer_angstrom": 1.5, "contact_atoms": 93, "contact_atoms_over_3.6_angstrom_from_the_semiconductors": 73, "structure_from_the_learned_potential": {"lattice_angstrom": [[4.013, 5.676, 0.0], [-12.04, 5.676, 0.0], [-1.954, -1.17, 43.874]], "species": ["Y", "Y", "Y", "Y", "Y", "Y", "Y", "C", "C", "C", "C", "C", "C", "C", "C", "C", "C", "C", "C", "C", "C", "Y", "Y", "Y", "Y", "Y", "Y", "Y", "Ge", "Ge", "Ge", "Ge", "Ge", "Ge", "Ge", "Ge", "Y", "Ge", "Ge", "Ge", "Ge", "Ge", "Ge", "Ge", "Ge", "Ge", "Ge", "Ge", "Ge", "Ge", "Ge", "Ge", "Ge", "Ge", "Ge", "Ge", "Ge", "Ge", "Ge", "Ge", "Ge", "Ge", "Ge", "Ge", "Ge", "Ge", "Ge", "Ge", "Ge", "Ge", "Ge", "Ge", "Ge", "Ge", "Ge", "Ge", "Ge", "Ge", "Ge", "Ge", "Ge", "Ge", "Ge", "Ge", "Ge", "Ge", "Ge", "Ge", "Ge", "Ge", "Ge", "Ge", "Ge", "Ge", "Ge", "Ge", "Ge", "Ge", "Ge", "Ge", "Ge", "Ge", "Ge", "Ge", "Ge", "Ge", "Ge", "Ge", "Ge", "Ge", "Ge", "Ge", "Ge", "Ge", "Ge", "Ge", "Ge", "Ge", "Ge", "Ge", "Ge", "Ge", "Ge", "Ge", "Ge", "Ge", "Ge", "Ge", "Ge", "Ge", "Ge", "Ge", "Ge", "Ge", "Ge", "Ge", "Ge", "Ge", "Ge", "Y", "Ge", "Ge", "Y", "Y", "Y", "C", "Y", "Y", "Y", "Y", "C", "C", "C", "C", "C", "C", "C", "C", "C", "C", "C", "C", "C", "Y", "Y", "Y", "Y", "Y", "Y", "Y", "C", "C", "C", "C", "C", "C", "C", "C", "C", "C", "C", "C", "C", "C", "Y", "Y", "Y", "Y", "Y", "Y", "Y", "C", "C", "C", "C", "C", "C", "C", "C", "C", "C", "C", "C", "C", "C"], "cartesian_positions_angstrom": [[-0.65, 2.745, -19.684], [-6.333, 7.699, -19.648], [2.789, 4.43, -19.665], [-9.789, 6.069, -19.623], [-0.083, 6.866, -19.626], [-6.925, 3.63, -19.6], [-3.488, 5.204, -19.595], [0.437, 4.483, -18.477], [-0.03, 0.42, -18.467], [-8.612, 7.851, -18.445], [-5.166, 9.394, -18.396], [-2.345, 6.946, -18.389], [-2.875, 2.891, -18.396], [-5.72, 5.344, -18.364], [1.031, 5.406, -17.774], [0.565, 1.333, -17.738], [-8.017, 8.764, -17.716], [-8.606, 4.662, -17.692], [-1.756, 7.873, -17.676], [-5.147, 6.264, -17.638], [-2.318, 3.792, -17.624], [-1.739, 1.345, -16.734], [-7.488, 6.447, -16.675], [1.628, 3.09, -16.678], [-6.847, 10.44, -16.551], [-4.02, 8.006, -16.512], [-1.238, 5.56, -16.513], [-4.59, 3.825, -16.495], [-8.871, 10.021, -14.599], [-3.324, 1.851, -14.381], [0.764, 5.004, -14.366], [-9.676, 7.157, -14.316], [-3.618, 5.792, -14.307], [-5.832, 7.204, -14.267], [-1.879, 7.78, -14.262], [-7.828, 5.426, -14.115], [-0.372, 1.143, -13.25], [-2.237, 2.958, -12.143], [0.063, 4.151, -12.137], [-8.07, 9.726, -12.124], [-5.961, 8.449, -12.126], [-4.007, 4.611, -12.108], [-5.957, 3.053, -12.034], [-10.014, 8.248, -11.979], [-8.037, 4.304, -11.977], [-2.048, 1.438, -10.133], [3.956, 5.612, -10.105], [-0.003, 5.63, -10.121], [-1.923, 7.185, -10.089], [-6.016, 7.141, -10.036], [-3.96, 5.823, -10.006], [-7.99, 5.667, -9.965], [-10.052, 6.959, -9.939], [-2.007, 2.823, -8.06], [-3.979, 4.298, -8.055], [-0.014, 4.264, -8.054], [-8.073, 9.922, -8.042], [1.969, 2.819, -8.023], [-5.962, 2.846, -8.027], [-6.031, 8.538, -8.025], [-7.994, 4.229, -7.999], [-6.02, 7.095, -6.02], [-2.007, 7.095, -6.02], [-10.033, 7.095, -6.02], [-2.007, 1.419, -6.02], [-8.027, 5.676, -6.02], [-4.013, 5.676, -6.02], [0.0, 0.0, -6.02], [0.0, 5.676, -6.02], [-8.027, 4.257, -4.013], [-4.013, 4.257, -4.013], [-8.027, 9.932, -4.013], [0.0, 4.257, -4.013], [-6.02, 8.514, -4.013], [-6.02, 2.838, -4.013], [2.007, 2.838, -4.013], [-2.007, 2.838, -4.013], [-6.02, 7.095, -2.007], [-2.007, 7.095, -2.007], [-10.033, 7.095, -2.007], [-2.007, 1.419, -2.007], [-8.027, 5.676, -2.007], [-4.013, 5.676, -2.007], [0.0, 0.0, -2.007], [0.0, 5.676, -2.007], [-8.027, 4.257, 0.0], [-4.013, 4.257, 0.0], [-8.027, 9.932, 0.0], [0.0, 4.257, 0.0], [-6.02, 8.514, 0.0], [-6.02, 2.838, 0.0], [2.007, 2.838, 0.0], [-2.007, 2.838, 0.0], [-6.02, 7.095, 2.007], [-2.007, 7.095, 2.007], [-10.033, 7.095, 2.007], [-2.007, 1.419, 2.007], [-8.027, 5.676, 2.007], [-4.013, 5.676, 2.007], [0.0, 0.0, 2.007], [0.0, 5.676, 2.007], [-8.027, 4.257, 4.013], [-4.013, 4.257, 4.013], [-8.027, 9.932, 4.013], [0.0, 4.257, 4.013], [-6.02, 8.514, 4.013], [-6.02, 2.838, 4.013], [2.007, 2.838, 4.013], [-2.007, 2.838, 4.013], [-6.02, 7.095, 6.02], [-2.007, 7.095, 6.02], [-10.033, 7.095, 6.02], [-2.007, 1.419, 6.02], [-8.027, 5.676, 6.02], [-4.013, 5.676, 6.02], [0.0, 0.0, 6.02], [0.0, 5.676, 6.02], [-6.023, 2.922, 7.915], [-0.001, 4.199, 7.989], [-10.024, 8.482, 8.047], [-8.031, 9.931, 8.052], [-8.043, 4.299, 8.054], [-2.029, 2.811, 8.065], [-4.003, 4.297, 8.067], [-6.015, 8.509, 8.081], [-1.986, 7.107, 9.798], [0.05, 5.533, 10.021], [-10.022, 7.057, 10.059], [-7.997, 5.713, 10.071], [3.998, 5.652, 10.09], [-2.034, 1.392, 10.098], [-4.066, 5.7, 10.116], [-6.04, 7.226, 10.213], [-2.122, 8.539, 11.818], [-7.96, 4.438, 12.16], [0.133, 3.911, 12.166], [-8.11, 10.158, 12.245], [-9.933, 8.169, 12.238], [-4.197, 4.249, 12.262], [-1.836, 5.774, 12.344], [-2.099, 2.531, 12.302], [-6.054, 8.544, 12.385], [0.094, 1.564, 14.592], [-5.597, 6.31, 14.592], [0.868, 5.586, 14.62], [-1.498, 5.99, 14.644], [-2.29, 8.209, 14.695], [-9.146, 4.81, 14.723], [-8.391, 8.771, 14.713], [-2.731, 3.967, 14.941], [1.281, 3.23, 15.705], [-4.564, 8.073, 15.736], [-7.852, 6.459, 15.737], [-7.368, 10.556, 15.786], [-2.14, 1.594, 15.83], [-5.053, 4.021, 15.839], [-1.365, 6.007, 16.003], [-4.0, 9.003, 16.475], [1.863, 4.115, 16.474], [-10.787, 5.825, 16.474], [-7.286, 7.366, 16.501], [-4.432, 4.975, 16.515], [-1.532, 2.529, 16.539], [-6.72, 5.018, 17.652], [-3.28, 6.644, 17.668], [3.024, 5.863, 17.686], [-0.416, 4.281, 17.694], [-9.586, 7.49, 17.697], [-6.17, 9.109, 17.732], [-3.828, 2.604, 17.73], [0.744, 5.992, 18.982], [-2.709, 4.3, 19.009], [-2.056, 8.367, 18.964], [-5.55, 6.75, 19.022], [-8.973, 5.161, 19.025], [-8.409, 9.206, 19.036], [0.206, 1.891, 19.024], [1.327, 6.882, 19.706], [-2.139, 5.244, 19.682], [-5.563, 3.621, 19.694], [-4.987, 7.689, 19.694], [-8.414, 6.086, 19.716], [-7.845, 10.135, 19.721], [0.751, 2.837, 19.698], [-1.515, 2.921, 20.946], [-0.947, 6.965, 20.95], [-4.374, 5.352, 20.96], [-7.798, 3.747, 20.963], [-7.224, 7.81, 20.984], [-10.668, 6.185, 20.983], [1.928, 4.567, 20.957], [-0.351, 4.638, 22.206], [-3.763, 3.023, 22.229], [-3.19, 7.094, 22.227], [-6.6, 5.472, 22.247], [-6.02, 9.536, 22.245], [-9.477, 7.926, 22.237], [-0.896, 0.595, 22.225], [0.201, 5.569, 22.897], [-3.219, 3.964, 22.914], [-2.639, 8.018, 22.932], [-6.047, 6.403, 22.94], [-9.478, 4.79, 22.937], [-8.904, 8.854, 22.918], [-0.331, 1.529, 22.903]]}, "structure_relaxed_in_r2scan": {"lattice_angstrom": [[4.013, 5.676, 0.0], [-12.04, 5.676, 0.0], [-1.986, -1.149, 43.836]], "species": ["Y", "Y", "Y", "Y", "Y", "Y", "Y", "C", "C", "C", "C", "C", "C", "C", "C", "C", "C", "C", "C", "C", "C", "Y", "Y", "Y", "Y", "Y", "Y", "Y", "Ge", "Ge", "Ge", "Ge", "Ge", "Ge", "Ge", "Ge", "Y", "Ge", "Ge", "Ge", "Ge", "Ge", "Ge", "Ge", "Ge", "Ge", "Ge", "Ge", "Ge", "Ge", "Ge", "Ge", "Ge", "Ge", "Ge", "Ge", "Ge", "Ge", "Ge", "Ge", "Ge", "Ge", "Ge", "Ge", "Ge", "Ge", "Ge", "Ge", "Ge", "Ge", "Ge", "Ge", "Ge", "Ge", "Ge", "Ge", "Ge", "Ge", "Ge", "Ge", "Ge", "Ge", "Ge", "Ge", "Ge", "Ge", "Ge", "Ge", "Ge", "Ge", "Ge", "Ge", "Ge", "Ge", "Ge", "Ge", "Ge", "Ge", "Ge", "Ge", "Ge", "Ge", "Ge", "Ge", "Ge", "Ge", "Ge", "Ge", "Ge", "Ge", "Ge", "Ge", "Ge", "Ge", "Ge", "Ge", "Ge", "Ge", "Ge", "Ge", "Ge", "Ge", "Ge", "Ge", "Ge", "Ge", "Ge", "Ge", "Ge", "Ge", "Ge", "Ge", "Ge", "Ge", "Ge", "Ge", "Ge", "Ge", "Ge", "Y", "Ge", "Ge", "Y", "Y", "Y", "C", "Y", "Y", "Y", "Y", "C", "C", "C", "C", "C", "C", "C", "C", "C", "C", "C", "C", "C", "Y", "Y", "Y", "Y", "Y", "Y", "Y", "C", "C", "C", "C", "C", "C", "C", "C", "C", "C", "C", "C", "C", "C", "Y", "Y", "Y", "Y", "Y", "Y", "Y", "C", "C", "C", "C", "C", "C", "C", "C", "C", "C", "C", "C", "C", "C"], "cartesian_positions_angstrom": [[-0.638, 2.778, -19.63], [-6.333, 7.686, -19.628], [2.82, 4.453, -19.618], [-9.774, 6.071, -19.592], [-0.073, 6.87, -19.609], [-6.911, 3.627, -19.573], [-3.489, 5.216, -19.562], [0.488, 4.508, -18.431], [-0.007, 0.475, -18.409], [-8.596, 7.864, -18.418], [-5.175, 9.399, -18.354], [-2.325, 6.953, -18.362], [-2.896, 2.91, -18.366], [-5.717, 5.341, -18.315], [1.073, 5.447, -17.745], [0.568, 1.391, -17.668], [-8.02, 8.784, -17.681], [-8.618, 4.67, -17.658], [-1.744, 7.871, -17.632], [-5.137, 6.271, -17.609], [-2.322, 3.811, -17.605], [-1.751, 1.389, -16.622], [-7.505, 6.468, -16.617], [1.7, 3.131, -16.574], [-6.885, 10.496, -16.472], [-4.031, 8.03, -16.461], [-1.24, 5.567, -16.464], [-4.596, 3.818, -16.416], [-8.972, 10.362, -14.592], [-3.413, 1.81, -14.332], [0.633, 4.939, -14.301], [-9.724, 6.87, -14.321], [-3.613, 5.777, -14.24], [-5.807, 7.183, -14.232], [-1.939, 7.784, -14.184], [-7.741, 5.298, -14.118], [-0.227, 1.2, -13.058], [-2.278, 2.909, -12.104], [0.06, 4.112, -12.075], [-8.041, 9.738, -12.209], [-5.951, 8.431, -12.12], [-4.021, 4.581, -12.061], [-5.963, 3.018, -11.952], [-9.928, 8.261, -12.047], [-8.032, 4.273, -11.946], [-2.064, 1.406, -10.106], [3.957, 5.594, -10.119], [-0.02, 5.602, -10.084], [-1.933, 7.153, -10.039], [-6.038, 7.142, -10.027], [-3.982, 5.812, -9.979], [-8.018, 5.678, -9.971], [-10.062, 6.996, -9.98], [-2.013, 2.814, -8.055], [-3.988, 4.29, -8.042], [-0.018, 4.25, -8.038], [-8.063, 9.912, -8.04], [1.963, 2.817, -8.032], [-5.978, 2.845, -8.014], [-6.028, 8.531, -8.025], [-8.003, 4.243, -8.006], [-6.02, 7.095, -6.02], [-2.007, 7.095, -6.02], [-10.033, 7.095, -6.02], [-2.007, 1.419, -6.02], [-8.027, 5.676, -6.02], [-4.013, 5.676, -6.02], [0.0, 0.0, -6.02], [0.0, 5.676, -6.02], [-8.027, 4.257, -4.013], [-4.013, 4.257, -4.013], [-8.027, 9.932, -4.013], [0.0, 4.257, -4.013], [-6.02, 8.514, -4.013], [-6.02, 2.838, -4.013], [2.007, 2.838, -4.013], [-2.007, 2.838, -4.013], [-6.02, 7.095, -2.007], [-2.007, 7.095, -2.007], [-10.033, 7.095, -2.007], [-2.007, 1.419, -2.007], [-8.027, 5.676, -2.007], [-4.013, 5.676, -2.007], [0.0, 0.0, -2.007], [0.0, 5.676, -2.007], [-8.027, 4.257, 0.0], [-4.013, 4.257, 0.0], [-8.027, 9.932, 0.0], [0.0, 4.257, 0.0], [-6.02, 8.514, 0.0], [-6.02, 2.838, 0.0], [2.007, 2.838, 0.0], [-2.007, 2.838, 0.0], [-6.02, 7.095, 2.007], [-2.007, 7.095, 2.007], [-10.033, 7.095, 2.007], [-2.007, 1.419, 2.007], [-8.027, 5.676, 2.007], [-4.013, 5.676, 2.007], [0.0, 0.0, 2.007], [0.0, 5.676, 2.007], [-8.027, 4.257, 4.013], [-4.013, 4.257, 4.013], [-8.027, 9.932, 4.013], [0.0, 4.257, 4.013], [-6.02, 8.514, 4.013], [-6.02, 2.838, 4.013], [2.007, 2.838, 4.013], [-2.007, 2.838, 4.013], [-6.02, 7.095, 6.02], [-2.007, 7.095, 6.02], [-10.033, 7.095, 6.02], [-2.007, 1.419, 6.02], [-8.027, 5.676, 6.02], [-4.013, 5.676, 6.02], [0.0, 0.0, 6.02], [0.0, 5.676, 6.02], [-6.014, 2.91, 7.913], [0.002, 4.204, 7.974], [-10.017, 8.493, 8.031], [-8.022, 9.933, 8.045], [-8.03, 4.288, 8.047], [-2.023, 2.812, 8.06], [-3.997, 4.283, 8.049], [-6.008, 8.511, 8.07], [-1.946, 7.069, 9.778], [0.074, 5.541, 9.989], [-10.007, 7.068, 10.032], [-7.988, 5.704, 10.054], [4.015, 5.672, 10.068], [-2.021, 1.406, 10.1], [-4.037, 5.675, 10.089], [-6.014, 7.191, 10.177], [-2.086, 8.534, 11.765], [-7.934, 4.388, 12.125], [0.16, 3.988, 12.127], [-8.076, 10.176, 12.237], [-9.927, 8.192, 12.205], [-4.181, 4.228, 12.241], [-1.862, 5.8, 12.355], [-2.044, 2.566, 12.296], [-6.046, 8.496, 12.354], [0.092, 1.593, 14.553], [-5.599, 6.317, 14.562], [0.796, 5.586, 14.655], [-1.554, 6.041, 14.628], [-2.282, 8.24, 14.642], [-9.158, 4.791, 14.669], [-8.404, 8.754, 14.689], [-2.726, 4.043, 14.972], [1.272, 3.23, 15.706], [-4.552, 8.074, 15.724], [-7.865, 6.446, 15.703], [-7.367, 10.52, 15.799], [-2.138, 1.578, 15.866], [-5.079, 4.029, 15.87], [-1.329, 5.984, 16.013], [-3.995, 9.013, 16.457], [1.866, 4.117, 16.471], [-10.791, 5.83, 16.426], [-7.302, 7.344, 16.483], [-4.439, 4.985, 16.514], [-1.537, 2.544, 16.518], [-6.737, 5.032, 17.647], [-3.258, 6.665, 17.639], [3.036, 5.835, 17.677], [-0.421, 4.326, 17.686], [-9.609, 7.508, 17.674], [-6.169, 9.072, 17.727], [-3.843, 2.555, 17.719], [0.754, 6.001, 18.996], [-2.752, 4.294, 18.994], [-2.081, 8.38, 18.98], [-5.542, 6.747, 19.019], [-8.994, 5.163, 19.007], [-8.412, 9.193, 19.034], [0.198, 1.891, 19.017], [1.336, 6.897, 19.721], [-2.164, 5.236, 19.653], [-5.566, 3.632, 19.695], [-4.991, 7.692, 19.696], [-8.427, 6.087, 19.698], [-7.85, 10.128, 19.715], [0.746, 2.835, 19.694], [-1.525, 2.951, 20.94], [-0.954, 6.972, 20.934], [-4.39, 5.371, 20.962], [-7.825, 3.769, 20.969], [-7.236, 7.807, 20.988], [-10.674, 6.187, 20.98], [1.916, 4.585, 20.941], [-0.353, 4.672, 22.202], [-3.79, 3.035, 22.216], [-3.196, 7.109, 22.219], [-6.626, 5.487, 22.246], [-6.049, 9.542, 22.236], [-9.492, 7.931, 22.236], [-0.897, 0.623, 22.225], [0.2, 5.606, 22.891], [-3.243, 3.975, 22.904], [-2.656, 8.043, 22.92], [-6.063, 6.423, 22.931], [-9.505, 4.801, 22.929], [-8.932, 8.871, 22.916], [-0.355, 1.572, 22.898]]}}, {"contact_face": "(101)", "contact_strains_percent": [5.8, -6.9], "area_angstrom2": 91.1, "formula": "C56Ge104Y35", "electron_barrier_eV": 0.68, "hole_barrier_eV": -0.03, "interface_energy_J_per_m2": -0.2, "k_mesh": [4, 2, 1], "largest_force_eV_per_angstrom": 0.034, "relaxation_settled": true, "thickest_mixed_layer_angstrom": 0.0, "contact_atoms": 91, "contact_atoms_over_3.6_angstrom_from_the_semiconductors": 73, "structure_from_the_learned_potential": {"lattice_angstrom": [[4.013, 5.676, 0.0], [-12.04, 5.676, 0.0], [-4.122, 2.037, 41.581]], "species": ["Y", "Y", "Y", "Y", "Y", "Y", "Y", "C", "C", "C", "C", "C", "C", "C", "C", "C", "C", "C", "C", "C", "C", "Y", "Y", "Y", "Y", "Y", "Y", "Y", "Ge", "Ge", "Ge", "Ge", "Ge", "Ge", "Ge", "Ge", "Ge", "Ge", "Ge", "Ge", "Ge", "Ge", "Ge", "Ge", "Ge", "Ge", "Ge", "Ge", "Ge", "Ge", "Ge", "Ge", "Ge", "Ge", "Ge", "Ge", "Ge", "Ge", "Ge", "Ge", "Ge", "Ge", "Ge", "Ge", "Ge", "Ge", "Ge", "Ge", "Ge", "Ge", "Ge", "Ge", "Ge", "Ge", "Ge", "Ge", "Ge", "Ge", "Ge", "Ge", "Ge", "Ge", "Ge", "Ge", "Ge", "Ge", "Ge", "Ge", "Ge", "Ge", "Ge", "Ge", "Ge", "Ge", "Ge", "Ge", "Ge", "Ge", "Ge", "Ge", "Ge", "Ge", "Ge", "Ge", "Ge", "Ge", "Ge", "Ge", "Ge", "Ge", "Ge", "Ge", "Ge", "Ge", "Ge", "Ge", "Ge", "Ge", "Ge", "Ge", "Ge", "Ge", "Ge", "Ge", "Ge", "Ge", "Ge", "Ge", "Ge", "Ge", "Ge", "Ge", "Y", "Y", "Y", "Y", "Y", "Y", "Y", "C", "C", "C", "C", "C", "C", "C", "C", "C", "C", "C", "C", "C", "C", "Y", "Y", "Y", "Y", "Y", "Y", "Y", "C", "C", "C", "C", "C", "C", "C", "C", "C", "C", "C", "C", "C", "C", "Y", "Y", "Y", "Y", "Y", "Y", "Y", "C", "C", "C", "C", "C", "C", "C", "C", "C", "C", "C", "C", "C", "C"], "cartesian_positions_angstrom": [[-6.532, 10.46, -17.57], [-1.499, 1.436, -17.572], [-3.65, 7.998, -17.496], [-7.016, 6.404, -17.497], [-4.257, 3.928, -17.452], [-0.842, 5.497, -17.446], [2.122, 3.018, -17.431], [-8.299, 4.399, -16.381], [-7.62, 8.385, -16.306], [-1.502, 7.472, -16.243], [-4.842, 5.944, -16.22], [-2.067, 3.348, -16.24], [1.349, 4.924, -16.224], [0.395, 1.392, -16.234], [-7.943, 9.45, -15.605], [-5.8, 2.889, -15.569], [-8.382, 5.398, -15.554], [-5.092, 7.015, -15.505], [1.021, 5.971, -15.511], [-2.316, 4.399, -15.497], [-10.646, 7.122, -15.394], [-0.003, 3.52, -14.653], [-5.681, 9.104, -14.564], [3.319, 5.642, -14.504], [-3.63, 2.262, -14.432], [-6.207, 4.827, -14.375], [-2.892, 6.348, -14.379], [-8.684, 7.311, -14.203], [-3.988, 4.34, -12.217], [-1.823, 2.855, -12.193], [1.875, 3.065, -12.163], [-1.955, 8.352, -12.171], [-8.106, 4.17, -12.137], [-7.896, 9.923, -12.103], [-0.047, 4.714, -12.101], [-6.112, 8.126, -12.012], [-10.059, 7.183, -10.169], [-1.927, 1.491, -10.102], [-8.116, 5.605, -10.098], [-7.986, 11.343, -10.082], [-3.978, 5.603, -10.071], [-2.026, 7.15, -10.026], [0.023, 5.811, -9.965], [-6.046, 6.936, -9.942], [-10.017, 8.498, -8.066], [-1.963, 2.839, -8.042], [-8.028, 9.95, -8.045], [0.034, 4.278, -8.034], [-6.05, 8.484, -8.023], [-8.08, 4.257, -8.034], [-3.989, 4.235, -8.029], [-6.047, 2.868, -8.015], [-6.02, 7.095, -6.02], [-2.007, 7.095, -6.02], [-10.033, 7.095, -6.02], [-2.007, 1.419, -6.02], [-8.027, 5.676, -6.02], [-4.013, 5.676, -6.02], [0.0, 0.0, -6.02], [0.0, 5.676, -6.02], [-8.027, 4.257, -4.013], [-4.013, 4.257, -4.013], [-8.027, 9.932, -4.013], [0.0, 4.257, -4.013], [-6.02, 8.514, -4.013], [-6.02, 2.838, -4.013], [2.007, 2.838, -4.013], [-2.007, 2.838, -4.013], [-6.02, 7.095, -2.007], [-2.007, 7.095, -2.007], [-10.033, 7.095, -2.007], [-2.007, 1.419, -2.007], [-8.027, 5.676, -2.007], [-4.013, 5.676, -2.007], [0.0, 0.0, -2.007], [0.0, 5.676, -2.007], [-8.027, 4.257, 0.0], [-4.013, 4.257, 0.0], [-8.027, 9.932, 0.0], [0.0, 4.257, 0.0], [-6.02, 8.514, 0.0], [-6.02, 2.838, 0.0], [2.007, 2.838, 0.0], [-2.007, 2.838, 0.0], [-6.02, 7.095, 2.007], [-2.007, 7.095, 2.007], [-10.033, 7.095, 2.007], [-2.007, 1.419, 2.007], [-8.027, 5.676, 2.007], [-4.013, 5.676, 2.007], [0.0, 0.0, 2.007], [0.0, 5.676, 2.007], [-8.027, 4.257, 4.013], [-4.013, 4.257, 4.013], [-8.027, 9.932, 4.013], [0.0, 4.257, 4.013], [-6.02, 8.514, 4.013], [-6.02, 2.838, 4.013], [2.007, 2.838, 4.013], [-2.007, 2.838, 4.013], [-6.02, 7.095, 6.02], [-2.007, 7.095, 6.02], [-10.033, 7.095, 6.02], [-2.007, 1.419, 6.02], [-8.027, 5.676, 6.02], [-4.013, 5.676, 6.02], [0.0, 0.0, 6.02], [0.0, 5.676, 6.02], [-7.996, 9.91, 8.02], [-7.997, 4.286, 8.018], [1.986, 2.865, 8.027], [-5.966, 8.515, 8.032], [-0.042, 4.257, 8.042], [-2.039, 2.818, 8.035], [-2.01, 8.49, 8.045], [-4.033, 4.264, 8.063], [-8.0, 5.838, 9.932], [-2.027, 1.293, 9.974], [-7.997, 11.314, 10.03], [-10.057, 7.183, 10.074], [-5.928, 7.161, 10.091], [-2.055, 7.085, 10.076], [-0.074, 5.605, 10.102], [-3.995, 5.57, 10.169], [-7.929, 4.636, 11.99], [-2.169, 8.495, 12.094], [-1.963, 2.401, 12.111], [-5.922, 8.595, 12.132], [-8.045, 10.109, 12.169], [-3.922, 4.002, 12.164], [-0.162, 4.243, 12.191], [-10.036, 8.457, 12.215], [-5.326, 5.573, 14.183], [-11.144, 6.496, 14.386], [-7.83, 8.032, 14.393], [1.637, 4.912, 14.436], [-1.263, 7.242, 14.525], [-4.326, 9.424, 14.57], [-1.982, 3.652, 14.651], [-3.363, 5.741, 15.377], [0.329, 2.777, 15.5], [-8.938, 5.842, 15.508], [1.024, 6.877, 15.528], [-5.642, 7.459, 15.56], [-6.073, 3.431, 15.602], [-8.238, 9.968, 15.585], [-2.377, 5.795, 16.232], [-3.32, 2.255, 16.233], [0.083, 3.829, 16.246], [-9.187, 6.908, 16.231], [3.525, 5.385, 16.261], [-6.406, 4.491, 16.305], [-5.72, 8.457, 16.389], [-4.11, 4.164, 17.42], [-1.141, 1.686, 17.455], [2.269, 3.249, 17.461], [-10.376, 4.855, 17.504], [-7.009, 6.456, 17.505], [-0.487, 5.74, 17.579], [-3.473, 8.079, 17.575], [-1.833, 3.637, 18.829], [1.71, 5.224, 18.839], [-4.716, 6.074, 18.797], [-1.263, 7.702, 18.829], [-7.624, 8.457, 18.822], [-8.177, 4.364, 18.841], [-10.997, 6.852, 18.801], [-2.086, 4.665, 19.55], [1.404, 6.277, 19.511], [-4.992, 7.071, 19.56], [-5.57, 3.066, 19.528], [-7.824, 9.513, 19.523], [-8.431, 5.424, 19.532], [0.793, 2.227, 19.497], [3.57, 5.84, 20.775], [-9.072, 7.446, 20.796], [-3.345, 2.583, 20.739], [0.134, 4.19, 20.794], [-6.238, 5.026, 20.792], [-2.757, 6.638, 20.846], [-5.661, 9.05, 20.814], [-1.11, 2.147, 22.024], [2.325, 3.796, 22.059], [-4.018, 4.558, 22.039], [-0.532, 6.156, 22.055], [-6.897, 6.99, 22.093], [-3.497, 8.62, 22.074], [-10.322, 5.38, 22.07], [-1.387, 3.148, 22.781], [2.068, 4.857, 22.746], [-4.276, 5.586, 22.758], [-0.828, 7.197, 22.752], [-7.148, 8.039, 22.792], [-7.817, 3.994, 22.752], [-10.525, 6.438, 22.767]]}, "structure_relaxed_in_r2scan": {"lattice_angstrom": [[4.013, 5.676, 0.0], [-12.04, 5.676, 0.0], [-4.084, 2.011, 41.558]], "species": ["Y", "Y", "Y", "Y", "Y", "Y", "Y", "C", "C", "C", "C", "C", "C", "C", "C", "C", "C", "C", "C", "C", "C", "Y", "Y", "Y", "Y", "Y", "Y", "Y", "Ge", "Ge", "Ge", "Ge", "Ge", "Ge", "Ge", "Ge", "Ge", "Ge", "Ge", "Ge", "Ge", "Ge", "Ge", "Ge", "Ge", "Ge", "Ge", "Ge", "Ge", "Ge", "Ge", "Ge", "Ge", "Ge", "Ge", "Ge", "Ge", "Ge", "Ge", "Ge", "Ge", "Ge", "Ge", "Ge", "Ge", "Ge", "Ge", "Ge", "Ge", "Ge", "Ge", "Ge", "Ge", "Ge", "Ge", "Ge", "Ge", "Ge", "Ge", "Ge", "Ge", "Ge", "Ge", "Ge", "Ge", "Ge", "Ge", "Ge", "Ge", "Ge", "Ge", "Ge", "Ge", "Ge", "Ge", "Ge", "Ge", "Ge", "Ge", "Ge", "Ge", "Ge", "Ge", "Ge", "Ge", "Ge", "Ge", "Ge", "Ge", "Ge", "Ge", "Ge", "Ge", "Ge", "Ge", "Ge", "Ge", "Ge", "Ge", "Ge", "Ge", "Ge", "Ge", "Ge", "Ge", "Ge", "Ge", "Ge", "Ge", "Ge", "Ge", "Ge", "Y", "Y", "Y", "Y", "Y", "Y", "Y", "C", "C", "C", "C", "C", "C", "C", "C", "C", "C", "C", "C", "C", "C", "Y", "Y", "Y", "Y", "Y", "Y", "Y", "C", "C", "C", "C", "C", "C", "C", "C", "C", "C", "C", "C", "C", "C", "Y", "Y", "Y", "Y", "Y", "Y", "Y", "C", "C", "C", "C", "C", "C", "C", "C", "C", "C", "C", "C", "C", "C"], "cartesian_positions_angstrom": [[-6.562, 10.487, -17.548], [-1.498, 1.444, -17.591], [-3.66, 8.03, -17.49], [-7.029, 6.42, -17.476], [-4.26, 3.949, -17.445], [-0.885, 5.48, -17.401], [2.072, 2.989, -17.4], [-8.273, 4.434, -16.347], [-7.623, 8.393, -16.301], [-1.516, 7.479, -16.241], [-4.838, 5.961, -16.206], [-2.094, 3.345, -16.255], [1.316, 4.934, -16.179], [0.37, 1.386, -16.252], [-7.927, 9.462, -15.609], [-5.813, 2.907, -15.588], [-8.386, 5.435, -15.526], [-5.082, 7.031, -15.491], [0.982, 5.998, -15.518], [-2.342, 4.381, -15.481], [-10.686, 7.154, -15.384], [-0.044, 3.474, -14.634], [-5.678, 9.127, -14.529], [3.319, 5.652, -14.487], [-3.658, 2.29, -14.406], [-6.22, 4.822, -14.341], [-2.899, 6.333, -14.361], [-8.751, 7.364, -14.174], [-3.983, 4.353, -12.186], [-1.82, 2.857, -12.177], [1.865, 3.047, -12.092], [-1.946, 8.344, -12.158], [-8.089, 4.148, -12.107], [-7.878, 9.894, -12.115], [-0.025, 4.706, -12.08], [-6.108, 8.103, -11.992], [-10.058, 7.162, -10.123], [-1.922, 1.476, -10.088], [-8.105, 5.598, -10.074], [-7.984, 11.32, -10.079], [-3.96, 5.602, -10.036], [-2.016, 7.148, -10.001], [0.028, 5.811, -9.946], [-6.031, 6.917, -9.92], [-10.016, 8.501, -8.047], [-1.954, 2.834, -8.034], [-8.021, 9.938, -8.041], [0.037, 4.274, -8.024], [-6.042, 8.478, -8.017], [-8.078, 4.253, -8.019], [-3.978, 4.224, -8.012], [-6.044, 2.875, -8.006], [-6.02, 7.095, -6.02], [-2.007, 7.095, -6.02], [-10.033, 7.095, -6.02], [-2.007, 1.419, -6.02], [-8.027, 5.676, -6.02], [-4.013, 5.676, -6.02], [0.0, 0.0, -6.02], [0.0, 5.676, -6.02], [-8.027, 4.257, -4.013], [-4.013, 4.257, -4.013], [-8.027, 9.932, -4.013], [0.0, 4.257, -4.013], [-6.02, 8.514, -4.013], [-6.02, 2.838, -4.013], [2.007, 2.838, -4.013], [-2.007, 2.838, -4.013], [-6.02, 7.095, -2.007], [-2.007, 7.095, -2.007], [-10.033, 7.095, -2.007], [-2.007, 1.419, -2.007], [-8.027, 5.676, -2.007], [-4.013, 5.676, -2.007], [0.0, 0.0, -2.007], [0.0, 5.676, -2.007], [-8.027, 4.257, 0.0], [-4.013, 4.257, 0.0], [-8.027, 9.932, 0.0], [0.0, 4.257, 0.0], [-6.02, 8.514, 0.0], [-6.02, 2.838, 0.0], [2.007, 2.838, 0.0], [-2.007, 2.838, 0.0], [-6.02, 7.095, 2.007], [-2.007, 7.095, 2.007], [-10.033, 7.095, 2.007], [-2.007, 1.419, 2.007], [-8.027, 5.676, 2.007], [-4.013, 5.676, 2.007], [0.0, 0.0, 2.007], [0.0, 5.676, 2.007], [-8.027, 4.257, 4.013], [-4.013, 4.257, 4.013], [-8.027, 9.932, 4.013], [0.0, 4.257, 4.013], [-6.02, 8.514, 4.013], [-6.02, 2.838, 4.013], [2.007, 2.838, 4.013], [-2.007, 2.838, 4.013], [-6.02, 7.095, 6.02], [-2.007, 7.095, 6.02], [-10.033, 7.095, 6.02], [-2.007, 1.419, 6.02], [-8.027, 5.676, 6.02], [-4.013, 5.676, 6.02], [0.0, 0.0, 6.02], [0.0, 5.676, 6.02], [-7.999, 9.902, 8.011], [-8.003, 4.295, 8.017], [1.976, 2.877, 8.011], [-5.966, 8.52, 8.02], [-0.049, 4.264, 8.034], [-2.041, 2.823, 8.025], [-2.013, 8.508, 8.041], [-4.031, 4.269, 8.049], [-8.014, 5.863, 9.915], [-2.032, 1.294, 9.956], [-8.008, 11.316, 10.004], [-10.079, 7.187, 10.041], [-5.937, 7.173, 10.075], [-2.051, 7.126, 10.078], [-0.082, 5.626, 10.086], [-3.986, 5.604, 10.129], [-7.934, 4.67, 11.978], [-2.164, 8.555, 12.109], [-1.976, 2.399, 12.095], [-5.946, 8.624, 12.11], [-8.067, 10.125, 12.162], [-3.882, 4.048, 12.111], [-0.178, 4.254, 12.178], [-10.049, 8.448, 12.19], [-5.284, 5.496, 14.165], [-11.152, 6.51, 14.366], [-7.826, 8.019, 14.356], [1.65, 4.873, 14.408], [-1.299, 7.198, 14.499], [-4.35, 9.391, 14.536], [-1.96, 3.691, 14.631], [-3.351, 5.691, 15.381], [0.338, 2.787, 15.487], [-8.965, 5.815, 15.495], [1.035, 6.843, 15.527], [-5.651, 7.412, 15.536], [-6.114, 3.391, 15.61], [-8.236, 9.938, 15.599], [-2.372, 5.783, 16.255], [-3.312, 2.236, 16.183], [0.091, 3.824, 16.26], [-9.21, 6.883, 16.214], [3.523, 5.367, 16.25], [-6.42, 4.462, 16.3], [-5.77, 8.412, 16.357], [-4.074, 4.185, 17.399], [-1.117, 1.696, 17.409], [2.253, 3.22, 17.456], [-10.384, 4.819, 17.496], [-7.014, 6.428, 17.482], [-0.506, 5.726, 17.597], [-3.466, 8.044, 17.556], [-1.831, 3.608, 18.828], [1.72, 5.202, 18.833], [-4.721, 6.083, 18.781], [-1.251, 7.692, 18.849], [-7.613, 8.427, 18.827], [-8.157, 4.333, 18.835], [-10.986, 6.824, 18.778], [-2.077, 4.638, 19.551], [1.409, 6.257, 19.494], [-5.001, 7.064, 19.565], [-5.576, 3.064, 19.525], [-7.828, 9.487, 19.518], [-8.435, 5.395, 19.513], [0.801, 2.199, 19.478], [3.589, 5.842, 20.742], [-9.066, 7.43, 20.786], [-3.345, 2.574, 20.723], [0.131, 4.154, 20.788], [-6.22, 5.031, 20.776], [-2.743, 6.614, 20.84], [-5.666, 9.019, 20.824], [-1.087, 2.122, 21.998], [2.345, 3.793, 22.055], [-4.012, 4.55, 22.013], [-0.511, 6.122, 22.038], [-6.89, 6.984, 22.09], [-3.486, 8.605, 22.07], [-10.303, 5.373, 22.05], [-1.367, 3.104, 22.78], [2.069, 4.856, 22.731], [-4.257, 5.579, 22.737], [-0.823, 7.171, 22.713], [-7.143, 8.035, 22.79], [-7.81, 3.984, 22.733], [-10.518, 6.432, 22.741]]}}], "notes_on_the_results": {"notes": ["at electron barriers under 0.28 eV the Fermi level is inside r²SCAN's own conduction band, whose electrons may hold the barrier up", "at hole barriers under 0.02 eV the Fermi level is inside r²SCAN's own valence band, whose holes may hold the barrier up", "in 2 of its 3 cells the two crystals have mixed, so the interface isn't abrupt: the barrier there is that of the mixed layer found, and not of the contact's own crystal and face, and the interface energy includes the heat of that reaction, as far as this thin cell and short search let it go", "the search could add or remove atoms at the chemical potentials given, as if from a reservoir, and the interface energy includes what that gained; had the two crystals been their only source, with pure elements left over, the same cells would give 0.27 J/m², or less if those elements reacted in turn"]}, "run_times": ["structure search with the learned potential PET-MAD, 5 runs (195 to 267 atoms): 829 to 1,081 s each on 16 vCPUs (AMD EPYC, Intel Xeon).", "r²SCAN relaxation in our DFT code, 2 runs (195 to 198 atoms): 266 to 349 s each on 16 vCPUs (AMD EPYC, Intel Xeon).", "r²SCAN single point in our DFT code (198 atoms): 368 s on 60 vCPUs (AMD EPYC).", "r²SCAN relaxation in our DFT code (205 atoms): 240 s on 60 vCPUs (Intel Xeon).", "r²SCAN single point in our DFT code, 2 runs (195 to 205 atoms): 126 to 168 s each on 60 vCPUs (AMD EPYC)."]}